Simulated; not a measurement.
{"material": "amorphous Sn₄₆Ga₃₈In₁₆ oxide", "family": "amorphous oxide semiconductors", "design": {"base": "Sn", "second": "Ga", "second_percent": 38, "third": "In", "third_percent": 16, "fourth": null, "fourth_percent": 0}, "nominal_atomic_percent": {"Ga": 13.92, "In": 5.86, "O": 63.37, "Sn": 16.85}, "method": "One cell of this glass, which learned potentials quenched from the melt and DFT then relaxed. One cell's values scatter about the glass's. Springs kept the hot anions from pairing. So fast a quench leaves more disorder than a real glass has, and the composition may really crystallise or unmix. VASP then calculated the cells in r²SCAN+rVV10 at one k-point, without spin. A cell counts as relaxed if no force is over 0.15 eV/Å. A learned potential proposes how the ions follow a strain or a field, and directions in which it slides are pinned. That can leave one cell's modulus a fifth too high. The moduli are Voigt's averages, an upper bound. Neighbours are counted within 1.32 times the cation's usual distance to its three nearest anions, and their means are over the cations. The mean bond length averages each kind of bond's median. The formation energy is from the elements' crystals and molecules, whose runs had their own cutoff and k-meshes, with no correction. The electrons' responses are plain r²SCAN's. ε∞ is from our DFT code, by perturbation theory on a 3×3×3 mesh, with the cells as VASP had relaxed them. The ions' part of κ is VASP's, with Born charges from a finite field at one k-point. The spectrum is VASP's, of independent electrons on a 3×3×3 mesh, with the empty bands raised by HSE06's shift. Tauc's line is fitted where α is 30,000 to 200,000 per cm, and no gap is given where it ends well below the cells' lowest transitions. The index is at 633 nm, from our DFT code's ε∞, with that spectrum's dispersion.", "check_against_measurements": {"summary": "Against measurements on dense films and bulk glasses of oxides and oxynitrides, this method's mean error, and its root-mean-square error in a change, were: density 1% low and 5% (45 cases); Young's modulus 18% low and 21% (29 cases); index 1% high and 3% (34 cases); dielectric constant κ 3% low and 37% (76 cases); Tauc gap 13% low and 23% (31 cases, and 1 with no value). Over amorphous materials of all sorts, they were 1% high and 2% for 50 bond lengths, and 1% high and 13% for 53 coordination numbers. No formation energy or thermal conductivity was compared. Those cases had ε∞ from VASP's finite field at one k-point, so the index and κ with our DFT code's ε∞ haven't been compared with measurements.", "properties": {"density": {"bar": "met", "least_change_taken_as_resolved": "12%"}, "Young's modulus": {"bar": "missed, with an error in a change of 21% (23% among films), against a bar of 11% and 64% for predicting no change", "least_change_taken_as_resolved": "26%"}, "refractive index": {"bar": "missed, with an error in a change of 4.1% among films, against a bar of 3.5% and 19% for predicting no change", "least_change_taken_as_resolved": "7%"}, "dielectric constant κ": {"bar": "missed, with an error in a change of 37% (45% among films), against a bar of 15% and 90% for predicting no change", "least_change_taken_as_resolved": "57%"}, "mean bond length": {"bar": "missed, with an error in a change of 2.7% among films, against a bar of 2% and 22% for predicting no change", "least_change_taken_as_resolved": "4%"}, "mean coordination number": {"bar": "missed, with an error in a change of 13% (15% among films), against a bar of 10% and 69% for predicting no change", "least_change_taken_as_resolved": "17%"}}}, "atoms_in_the_cell": {"Ga": 14, "In": 6, "O": 64, "Sn": 17}, "density_g_per_cm3": 6.271, "youngs_modulus_gpa": 132.217, "mean_coordination": 5.486, "mean_bond_length_angstrom": 2.03, "formation_energy_ev_per_atom": -1.84, "static_dielectric_constant": 13.695, "refractive_index": 2.083, "bulk_modulus_gpa": 114.826, "shear_modulus_gpa": 50.538, "electronic_dielectric_constant": 4.145, "hse06_gap_between_levels_at_gamma_ev": 2.498, "failures": [], "structure_from_the_learned_potential": {"cubic_cell_side_angstrom": 10.792, "positions_angstrom": {"Ga": [[6.32, 7.317, 4.08], [0.094, 10.039, 9.43], [8.316, 10.767, 8.497], [0.458, 6.04, 2.768], [7.164, 3.018, 8.425], [10.581, 4.646, 5.869], [6.246, 10.296, 4.411], [4.396, 7.474, 10.256], [6.566, 8.221, 8.596], [5.091, 5.13, 2.457], [2.285, 0.029, 0.902], [10.444, 9.237, 2.867], [10.085, 3.098, 8.335], [1.183, 7.756, 5.442]], "In": [[3.217, 4.903, 4.928], [8.05, 4.769, 3.626], [3.214, 7.672, 2.972], [3.73, 1.816, 6.808], [0.322, 0.569, 6.629], [6.222, 5.354, 6.788]], "O": [[8.161, 1.553, 7.67], [6.364, 7.226, 10.127], [9.481, 9.942, 7.323], [5.36, 2.297, 8.674], [4.524, 0.29, 4.834], [0.92, 10.696, 2.969], [7.321, 8.863, 5.053], [1.303, 1.667, 0.885], [8.337, 4.582, 1.552], [0.944, 9.718, 0.291], [3.368, 9.893, 2.103], [0.46, 4.484, 1.654], [4.279, 3.057, 5.295], [4.654, 6.315, 3.949], [4.611, 7.502, 1.345], [9.355, 1.985, 1.346], [4.174, 5.404, 6.746], [9.736, 0.644, 5.052], [3.183, 3.375, 0.241], [10.464, 7.226, 6.65], [2.968, 3.316, 8.338], [1.716, 6.444, 4.16], [9.069, 5.815, 10.274], [10.461, 7.627, 1.957], [2.454, 8.914, 4.553], [10.027, 5.395, 4.253], [3.331, 4.507, 2.842], [7.276, 3.583, 6.576], [4.868, 9.507, 10.479], [6.898, 6.399, 2.516], [1.252, 9.862, 7.947], [2.114, 0.925, 5.739], [7.337, 9.266, 1.081], [6.671, 1.169, 10.635], [6.323, 4.693, 8.825], [3.194, 0.74, 10.165], [9.687, 4.864, 7.537], [0.954, 2.664, 3.627], [0.405, 1.404, 8.619], [9.184, 10.558, 2.584], [6.095, 3.773, 3.295], [7.252, 6.139, 5.176], [10.282, 2.79, 6.454], [1.973, 6.714, 1.518], [1.575, 4.802, 6.338], [0.389, 3.672, 9.79], [4.798, 7.946, 8.187], [6.743, 1.185, 5.08], [8.794, 2.849, 3.941], [6.169, 0.429, 2.633], [8.656, 3.132, 9.56], [3.441, 1.69, 2.824], [5.616, 4.833, 0.671], [7.989, 7.435, 7.677], [6.683, 10.033, 8.472], [0.98, 6.185, 9.183], [10.27, 8.226, 9.646], [2.381, 7.491, 6.899], [3.726, 5.788, 9.554], [4.11, 10.769, 7.774], [5.365, 8.816, 3.559], [9.255, 10.751, 10.044], [10.434, 8.668, 4.647], [2.704, 8.21, 9.803]], "Sn": [[7.336, 6.002, 0.533], [8.099, 0.323, 0.954], [5.193, 0.401, 9.501], [4.647, 4.041, 9.819], [2.117, 3.149, 2.069], [10.212, 1.492, 3.192], [9.733, 3.798, 0.415], [5.248, 2.034, 3.799], [5.437, 9.434, 1.602], [8.974, 8.447, 6.062], [3.075, 9.04, 7.992], [1.901, 2.312, 9.787], [2.699, 0.056, 3.987], [9.84, 6.577, 8.541], [2.516, 5.669, 7.932], [8.393, 2.079, 5.722], [1.02, 7.605, 0.05]]}}, "structure_relaxed_by_dft": {"cubic_cell_side_angstrom": 10.762, "positions_angstrom": {"Ga": [[6.321, 7.335, 4.089], [0.084, 10.052, 9.379], [8.268, 10.732, 8.475], [0.448, 6.033, 2.747], [7.141, 3.018, 8.393], [10.582, 4.592, 5.835], [6.232, 10.298, 4.399], [4.377, 7.437, 10.236], [6.539, 8.21, 8.578], [5.091, 5.187, 2.443], [2.233, 0.027, 0.951], [10.386, 9.196, 2.838], [10.039, 3.049, 8.314], [1.174, 7.728, 5.44]], "In": [[3.254, 4.914, 4.926], [8.037, 4.773, 3.638], [3.196, 7.671, 2.993], [3.718, 1.828, 6.778], [0.314, 0.525, 6.592], [6.272, 5.421, 6.82]], "O": [[8.163, 1.561, 7.648], [6.347, 7.212, 10.108], [9.412, 9.891, 7.286], [5.332, 2.3, 8.643], [4.513, 0.315, 4.827], [0.927, 10.653, 2.928], [7.29, 8.868, 5.051], [1.277, 1.684, 0.895], [8.357, 4.609, 1.576], [0.913, 9.689, 0.284], [3.36, 9.853, 2.114], [0.484, 4.473, 1.631], [4.262, 3.053, 5.254], [4.655, 6.333, 3.983], [4.594, 7.44, 1.365], [9.306, 1.986, 1.345], [4.217, 5.344, 6.763], [9.697, 0.633, 5.023], [3.2, 3.341, 0.245], [10.437, 7.181, 6.628], [2.93, 3.304, 8.309], [1.717, 6.437, 4.143], [9.065, 5.787, 10.241], [10.354, 7.58, 1.936], [2.453, 8.915, 4.6], [10.023, 5.375, 4.235], [3.337, 4.532, 2.825], [7.26, 3.604, 6.542], [4.852, 9.462, 10.449], [6.886, 6.417, 2.517], [1.228, 9.77, 7.861], [2.097, 0.949, 5.72], [7.312, 9.225, 1.083], [6.61, 1.166, 10.603], [6.338, 4.697, 8.832], [3.164, 0.713, 10.158], [9.668, 4.821, 7.504], [0.959, 2.656, 3.624], [0.395, 1.308, 8.64], [9.135, 10.528, 2.581], [6.089, 3.804, 3.292], [7.302, 6.176, 5.179], [10.292, 2.738, 6.442], [1.944, 6.756, 1.52], [1.602, 4.753, 6.302], [0.393, 3.638, 9.746], [4.787, 7.903, 8.13], [6.73, 1.219, 5.055], [8.794, 2.862, 3.932], [6.168, 0.453, 2.599], [8.621, 3.103, 9.559], [3.437, 1.69, 2.791], [5.648, 4.815, 0.677], [7.936, 7.37, 7.651], [6.619, 10.027, 8.42], [0.986, 6.146, 9.159], [10.228, 8.209, 9.58], [2.385, 7.405, 6.876], [3.716, 5.753, 9.552], [4.061, 10.744, 7.75], [5.34, 8.819, 3.549], [9.187, 10.705, 10.035], [10.393, 8.642, 4.629], [2.693, 8.195, 9.761]], "Sn": [[7.349, 6.012, 0.542], [8.041, 0.334, 0.964], [5.138, 0.398, 9.472], [4.667, 4.029, 9.819], [2.126, 3.163, 2.071], [10.184, 1.489, 3.173], [9.711, 3.788, 0.414], [5.244, 2.059, 3.765], [5.414, 9.396, 1.597], [8.935, 8.38, 6.036], [3.063, 8.982, 7.927], [1.897, 2.286, 9.766], [2.691, 0.072, 3.991], [9.826, 6.533, 8.506], [2.526, 5.592, 7.917], [8.379, 2.086, 5.702], [1.006, 7.595, 0.015]]}}, "run_times": ["r²SCAN response to a field in our DFT code, 4 runs (101 atoms): 29 to 34 s each on one H100."]}